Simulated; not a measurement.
{"formula": "Ca6SiBi2", "space_group": "P-62m", "property": "magnetic ground state among collinear orders", "method": {"name": "r²SCAN+rVV10", "program": "dft", "known_error": "On metals with no moment on V to Ni or in an f shell in our tests, it told rightly whether a magnet has a net moment or is an antiferromagnet in 4 of 7, gave moments to 7 of 18 that have no magnetic order, and made weak magnets' moments several times too large. Its competing phases and elements may have used any of our builds. Put on one zero, their energies agreed within 0.13 meV per atom in nine of ten, but about one magnetic run in fifty ended in another state."}, "notes": ["The moments are spins alone, and a site's is that within a sphere whose radius is about 0.4 of its atom's shortest bond.", "A label such as Ca1 counts that element's sites, in the structure's order.", "The values with spin–orbit coupling rest on a further run, with no atom moved and the spins started along c. All the others leave it out.", "The polarisation is averaged over about 0.1 eV."], "caution": "Some of these results are doubtful; see the notes after them.", "values": {"magnetic_order": "ferromagnetic", "kind_of_order_is_decided_in_this_method": false, "net_moment_μB_per_formula_unit": 2.0, "magnetisation_T": 0.084, "site_moments_μB": {"Ca1": 0.14, "Ca2": 0.11, "Si": -0.06}, "spin_polarisation_at_fermi_level_percent": 100, "whole_band_gap_of_the_insulating_spin_eV": 1.15, "with_spin_orbit": {"net_spin_moment_μB_per_formula_unit": 2.02}, "without_it_on_the_same_k_points": {"net_spin_moment_μB_per_formula_unit": 2.0}, "list_of_orders": [{"order": "parallel spins", "energy_meV_per_magnetic_atom": 0}, {"order": "no moments", "energy_meV_per_magnetic_atom": 46}]}, "structure": {"cell": {"a": 8.328, "c": 4.605}, "sites": [["Ca", "3f", 0.3975, 0, 0], ["Ca", "3g", 0.7531, 0, 0.5], ["Si", "1a", 0, 0, 0], ["Bi", "2d", "1/3", "2/3", 0.5]], "relaxed_in": "r²SCAN+rVV10", "starting_structure": "a calculated one from the Alexandria database"}, "ground_state": {"method": "r²SCAN+rVV10", "program": "dft", "energy_above_hull_meV_per_atom": 57}, "notes_on_the_results": {"notes": ["A rougher run with slight opposed spins ended close enough in energy to parallel spins that those may not be the lowest, so the kind of order isn't decided.", "By their coarse meshes of k-points, the list's energies can be several meV off.", "DFT often gives a metal weak moments that the real one lacks, so this one's may not be real.", "This is the lowest state found from seven collinear starts. The list's distances and energies, per Ca, are from rougher runs with fewer k-points, on the structure relaxed from parallel spins. With the two compared states relaxed and with the full k-points, the best other state lies 47 meV per Ca higher. One rougher run, whose opposed spins are slight within the atomic spheres, ended 12.7 meV per Ca above parallel spins, and isn't counted among the other states. So parallel spins may lead by less or not at all.", "It is a half-metal, with its gap in the minority spin."]}}